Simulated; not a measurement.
{"formula": "Ca5(BO3)3F", "space_group": "Cm", "property": "large polarons", "method": {"name": "r²SCAN, by Fröhlich's model and Feynman's solution of it, from the band masses, the Born charges and the vibrations at Γ", "program": "dft", "known_error": "In our tests on six simple semiconductors and halides, the electrons' coupling lay within 20% of the value that follows from measurements in five (listed by Devreese, arXiv:cond-mat/0004497) and was half of it in CuCl (whose measured phonon we took from memory), and holes, edges of d or f bands and compounds of Pb, Bi or Po weren't tested."}, "notes": ["Masses are in electron masses, at the polar phonons' energy from each band edge, and α is the Fröhlich coupling. The model leaves out short-range forces, which can trap a carrier whatever its α.", "The remaining notes are on the crystal's structure and ground state.", "The gap in r²SCAN is typically 20 to 30% too narrow, by our tests."], "caution": "Some of these results are doubtful; see the notes after them.", "structure": {"cell": {"a": 8.122, "b": 16.041, "c": 3.534, "beta": 100.77}, "sites": [["Ca", "2a", 0, 0, 0], ["Ca", "4b", 0.112, 0.3824, 0.2933], ["Ca", "4b", 0.235, 0.1783, 0.6357], ["B", "2a", 0.3542, 0, 0.6758], ["B", "4b", 0.4194, 0.304, 0.0495], ["O", "2a", 0.1822, 0, 0.5869], ["O", "4b", 0.0569, 0.1453, 0.06], ["O", "4b", 0.2639, 0.3272, 0.8476], ["O", "4b", 0.4321, 0.2282, 0.2368], ["O", "4b", 0.4413, 0.0742, 0.7212], ["F", "2a", 0.7952, 0, 0.3928]], "relaxed_in": "r²SCAN", "starting_structure": "a measured one from the Crystallography Open Database"}, "values": {"electron_frohlich_coupling": 3.48, "electron_polaron_binding_meV": 194, "electron_polaron_mass_m_e": 1.3, "hole_frohlich_coupling": 8.86, "hole_polaron_binding_meV": null, "hole_polaron_mass_m_e": null, "mean_longitudinal_polar_phonon_meV": 53}, "ground_state": {"method": "r²SCAN", "program": "dft", "energy_above_hull_meV_per_atom": 4, "magnetic_order": "none"}, "notes_on_the_results": {"notes": ["ε∞ is 2.79 and ε₀ is 10.4, and 1/ε∞ − 1/ε₀, as a mean over directions, is 0.259. The longitudinal polar modes that screen most lie between 24 and 166 meV. One mean stands for them only roughly.", "Electrons, at Γ: the conductivity mass is 0.60, and α uses ⟨√m⟩² = 0.60. Summed over the polar modes, α is 3.48, and with a mean phonon of 53 meV the length √(ħ/2mω) is 10.9 Å. The polaron is bound by 194 meV, and its mass is 1.3.", "Holes, at Γ: the conductivity mass is 3.2, and α uses ⟨√m⟩² = 4.0. Summed over the polar modes, α is 8.86, and with a mean phonon of 53 meV the length √(ħ/2mω) is 4.3 Å. The polaron is bound by 596 meV, and its mass is 520. With the band's anisotropy, the coupling is taken to add to the polaron's mass as α = 10.73 would in a round band. By direction and band, the masses run from about 1.8 to 17 or more, so one mass stands for them only roughly. The polaron's binding and mass count as no value, since so strongly coupled a carrier may well trap itself and hop, which a large polaron's model doesn't describe."]}, "run_times": {"this_property": ["r²SCAN DFPT Γ-point phonons, permittivity and Born charges with their ground state (18 atoms, 48 k-points, further k-points of its own for the field's response): 5 s on one H100 GPU.", "r²SCAN single point with band energies (18 atoms, 48 k-points, bands at 105 k-points): 12 s on 16 vCPUs (AMD EPYC).", "Together these used 3.2 vCPU-minutes and 5 s of an H100."]}}